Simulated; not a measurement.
{"formula": "C16H24Mn3N22O10", "space_group": "P-1", "property": "magnetic ground state among collinear orders", "method": {"name": "r²SCAN+rVV10", "program": "dft", "known_error": "On insulators without a U in our tests, it told rightly whether a magnet has a net moment or is an antiferromagnet in 124 of 135, missed measured ordered moments by 0.4 μB on average, and gave an order to 9 of 22 that really have none. Its competing phases and elements may have used any of our builds. Put on one zero, their energies agreed within 0.13 meV per atom in nine of ten, but about one magnetic run in fifty ended in another state."}, "notes": ["The moments are spins alone, and a site's is that within a sphere whose radius is about 0.4 of its atom's shortest bond.", "A label such as Mn1 counts that element's sites, in the structure's order.", "r²SCAN makes azides too stable beside N₂. So an azide can seem stable though the real one would release energy by giving off N₂.", "Without a U, the gap in r²SCAN+rVV10 of a compound with moments on an open d shell can be several times too narrow."], "caution": "Some of these results are doubtful; see the notes after them.", "values": {"magnetic_order": "antiferromagnetic", "kind_of_order_is_decided_in_this_method": true, "net_moment_μB_per_formula_unit": 0.0, "site_moments_μB": {"Mn1": [4.11, -4.11], "Mn2": [4.12, -4.12]}, "list_of_orders": [{"order": "the ground state's order (spins opposed in all of the Mn1–Mn2 pairs at 3.62 Å, all of the Mn2–Mn2 pairs at 6.19 Å, all at 6.24 Å and none at 7.45 Å)", "energy_meV_per_magnetic_atom": -21}, {"order": "spins opposed in all of the Mn1–Mn2 pairs at 3.62 Å, all of the Mn2–Mn2 pairs at 6.19 Å, all at 6.24 Å and all at 7.45 Å", "energy_meV_per_magnetic_atom": -21}, {"order": "spins opposed in half of the Mn1–Mn2 pairs at 3.62 Å, all of the Mn2–Mn2 pairs at 6.19 Å, all at 6.24 Å and all at 7.45 Å", "energy_meV_per_magnetic_atom": -18.8}, {"order": "parallel spins", "energy_meV_per_magnetic_atom": 0}]}, "structure": {"cell": {"a": 7.336, "b": 10.321, "c": 11.088, "alpha": 62.11, "beta": 79.85, "gamma": 83.97}, "sites": [["Mn", "1a", 0, 0, 0], ["Mn", "2i", 0.2007, 0.3502, 0.7556], ["C", "2i", 0.2071, 0.0384, 0.5957], ["C", "2i", 0.2025, 0.8399, 0.5289], ["C", "2i", 0.2462, 0.9829, 0.4947], ["C", "2i", 0.2548, 0.7878, 0.4332], ["C", "2i", 0.3317, 0.0712, 0.3623], ["C", "2i", 0.3484, 0.8766, 0.3052], ["C", "2i", 0.3588, 0.1264, 0.0198], ["C", "2i", 0.4667, 0.1142, 0.1311], ["O", "2i", 0.0943, 0.3042, 0.1447], ["O", "2i", 0.1695, 0.4943, 0.853], ["O", "2i", 0.2567, 0.0224, 0.0494], ["O", "2i", 0.3896, 0.2374, 0.9054], ["O", "2i", 0.4913, 0.3922, 0.2266], ["N", "1g", 0, 0.5, 0.5], ["N", "1h", 0.5, 0.5, 0.5], ["N", "2i", 0.0373, 0.7643, 0.0876], ["N", "2i", 0.0213, 0.484, 0.6087], ["N", "2i", 0.1194, 0.0467, 0.7835], ["N", "2i", 0.1198, 0.9612, 0.7246], ["N", "2i", 0.1571, 0.6872, 0.0647], ["N", "2i", 0.2032, 0.1702, 0.6947], ["N", "2i", 0.2598, 0.1686, 0.5751], ["N", "2i", 0.2687, 0.6113, 0.0418], ["N", "2i", 0.3802, 0.0168, 0.2714], ["N", "2i", 0.4512, 0.4556, 0.6188], ["H", "2i", 0.0242, 0.2186, 0.1666], ["H", "2i", 0.0695, 0.5688, 0.8465], ["H", "2i", 0.1289, 0.3558, 0.0446], ["H", "2i", 0.1305, 0.7698, 0.6301], ["H", "2i", 0.2258, 0.6771, 0.4585], ["H", "2i", 0.2882, 0.5409, 0.8386], ["H", "2i", 0.365, 0.1848, 0.326], ["H", "2i", 0.4002, 0.8395, 0.2289], ["H", "2i", 0.3963, 0.9313, 0.8877], ["H", "2i", 0.4128, 0.4611, 0.1598], ["H", "2i", 0.472, 0.4232, 0.2984], ["H", "2i", 0.4821, 0.2214, 0.1234]], "relaxed_in": "r²SCAN+rVV10", "starting_structure": "a measured one from the Crystallography Open Database"}, "ground_state": {"method": "r²SCAN+rVV10", "program": "dft", "energy_above_hull_meV_per_atom": 265}, "notes_on_the_results": {"notes": ["By their coarse meshes of k-points, the list's energies can be several meV off.", "Its volume ends 7% smaller than in the measured structure from which it began.", "Spins are opposed in all of the Mn1–Mn2 pairs at 3.62 Å. The spins form alternating (001) layers, 2.4 to 5.0 Å apart.", "This is the lowest state found from 17 collinear starts. The list's distances and energies, per Mn, are from rougher runs with fewer k-points, on the structure relaxed from parallel spins. With the two compared states relaxed and with the full k-points, this state lies 22 meV per Mn below parallel spins. The list leaves out further states, from −16.2 up."]}}